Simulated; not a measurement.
{"formula": "MgGeP2", "space_group": "P-4m2", "property": "Seebeck coefficient against doping and temperature", "of": {"carriers": "holes"}, "method": {"name": "Boltzmann equation at a constant relaxation time, on HSE06's bands with spin–orbit coupling, as our own script fitted them to its levels and r²SCAN's", "program": "The DFT code and BoltzTraP2 26.3.1", "known_error": "In our tests on 16 doped crystals with gaps under 1 eV in r²SCAN, it missed 66 measured coefficients by 20 μV/K in the median, and nine in ten by under 70."}, "notes": ["BoltzTraP2 interpolated the bands from 416 k-points that symmetry leaves distinct, and misses further points near the edges by about 1 meV.", "Each mass is that of one parabolic band with as many holes and the same conductivity or Seebeck coefficient. Those are of the holes alone, and count the undoped crystal's own among them.", "The values without an axis are for grains of all orientations side by side.", "While one sign of carrier conducts, the coefficient depends on how the relaxation time changes with energy, and not on its length. The second set of values has scattering in proportion to the density of states, which in doped crystals missed measurements by more, nearly always falling short, and sometimes had the wrong sign.", "Doping only moves the Fermi level in the static crystal's bands, which is crude at 10²¹ per cm³. Phonon drag and polarons are left out, and whether the crystal can be so doped or so heated isn't calculated."], "caution": "Some of these results are doubtful; see the notes after them.", "values": {"net_doping_per_cm3": [1e+18, 1e+19, 1e+20, 1e+21], "seebeck_coefficient_microvolt_per_K": {"300 K": [621, 423, 233, 96], "600 K": [724, 526, 330, 151], "900 K": [567, 570, 375, 184]}, "seebeck_coefficient_with_scattering_by_density_of_states_microvolt_per_K": {"300 K": [538, 343, 167, 45], "600 K": [653, 457, 265, 111], "900 K": [-302, 487, 328, 155]}, "seebeck_coefficient_by_axis_microvolt_per_K": {"a": {"300 K": [625, 427, 237, 101], "600 K": [730, 532, 336, 156], "900 K": [605, 576, 380, 188]}, "c": {"300 K": [602, 404, 212, 62], "600 K": [686, 488, 292, 112], "900 K": [311, 527, 335, 146]}}, "conductivity_over_relaxation_time_1e18_per_ohm_m_s": {"300 K": [0.049, 0.49, 4.8, 42], "600 K": [0.043, 0.43, 4.3, 40], "900 K": [0.047, 0.39, 3.9, 37]}, "conductivity_over_relaxation_time_by_axis_1e18_per_ohm_m_s": {"a": {"300 K": [0.061, 0.61, 6.0, 56], "600 K": [0.056, 0.56, 5.6, 53], "900 K": [0.062, 0.53, 5.2, 50]}, "c": {"300 K": [0.024, 0.24, 2.3, 15], "600 K": [0.017, 0.17, 1.6, 12], "900 K": [0.018, 0.13, 1.2, 10]}}, "undoped_seebeck_coefficient_microvolt_per_K": {"600 K": -415, "900 K": -282}, "undoped_seebeck_coefficient_with_scattering_by_density_of_states_microvolt_per_K": {"600 K": -848, "900 K": -569}, "undoped_seebeck_coefficient_by_axis_microvolt_per_K": {"a": {"600 K": -334, "900 K": -218}, "c": {"600 K": -665, "900 K": -490}}, "undoped_conductivity_over_relaxation_time_1e18_per_ohm_m_s": {"600 K": 0.00072, "900 K": 0.037}, "undoped_conductivity_over_relaxation_time_by_axis_1e18_per_ohm_m_s": {"a": {"600 K": 0.00082, "900 K": 0.042}, "c": {"600 K": 0.00053, "900 K": 0.026}}, "undoped_carriers_of_each_sign_per_cm3": {"600 K": 4200000000000000.0, "900 K": 2.3e+17}, "fermi_level_below_the_valence_band_top_eV": {"300 K": [-0.11, -0.05, 0.02, 0.13], "600 K": [-0.29, -0.17, -0.05, 0.1], "900 K": [-0.49, -0.32, -0.14, 0.07]}, "conductivity_mass_in_electron_masses": {"300 K": [0.58, 0.58, 0.59, 0.67], "600 K": [0.65, 0.65, 0.66, 0.71], "900 K": [0.72, 0.72, 0.72, 0.77]}, "seebeck_mass_in_electron_masses": {"300 K": [2.7, 2.7, 2.7, 3.4], "600 K": [3.0, 3.0, 3.0, 3.1], "900 K": [2.9, 2.9, 2.9, 2.8]}, "highest_power_factor_over_relaxation_time_1e10_W_per_m_K2_s": {"300 K": 39, "600 K": 90, "900 K": 120}, "doping_at_that_power_factor_per_cm3": {"300 K": 1e+21, "600 K": 1e+21, "900 K": 1e+21}, "seebeck_coefficient_at_that_power_factor_microvolt_per_K": {"300 K": 96, "600 K": 154, "900 K": 184}, "with_a_coefficient_of_at_least_100_microvolt_per_K": {"highest_power_factor_over_relaxation_time_1e10_W_per_m_K2_s": {"300 K": 39}, "doping_at_that_power_factor_per_cm3": {"300 K": 9e+20}, "seebeck_coefficient_at_that_power_factor_microvolt_per_K": {"300 K": 101}}, "gap_of_these_bands_eV": 1.01}, "structure": {"cell": {"a": 3.85, "c": 5.927}, "sites": [["Mg", "1a", 0, 0, 0], ["Ge", "1c", 0.5, 0.5, 0.5], ["P", "2g", 0, 0.5, 0.2693]], "relaxed_in": "r²SCAN", "starting_structure": "a calculated one from the Materials Project"}, "ground_state": {"method": "r²SCAN", "program": "dft", "energy_above_hull_meV_per_atom": 72, "magnetic_order": "none"}, "notes_on_the_results": {"notes": ["The bands are r²SCAN's, corrected by a fit to HSE06's own levels at 64 k-points. Near the edges the fit misses a point that is left out of it by about 2 meV, on average.", "The bands have a gap of 1.01 eV, against a gap of 0.56 eV in r²SCAN with spin–orbit coupling.", "Within 0.3 eV of their top, the valence bands have maxima at Γ (one valley) and at Γ (one valley, 0.04 eV lower).", "The undoped crystal's own electrons and holes change the coefficient by 10 μV/K or more up to 10¹⁸ per cm³ at 900 K, and the second set's often at heavier doping and lower temperature too. Those values hang on the gap, and on giving electrons and holes the same relaxation time.", "The undoped values hang on the gap, and the coefficient above all on the assumption that electrons and holes have the same relaxation time. At 600 K they hold only for a perfect crystal, since a real one's defects can outnumber so few carriers. At 600 K the coefficient can be tens of μV/K off, since the sums count no state over 18 kT from the Fermi level. At 300 K the gap is too wide for the sums to give them.", "The highest power factor is sought among the dopings of 10¹⁷ to 10²¹ per cm³ that give the coefficient the carriers' own sign, and leave the Fermi level within 0.5 eV of the gap. At 300 and 900 K it is still rising at one of those limits. At 300 K its coefficient is under 100 μV/K in size, so the carriers' own conduction of heat would leave a poor thermoelectric.", "The remaining notes are on the crystal's structure and ground state.", "Another structure of this formula, one from the Materials Project in space group I-42d, lies 68 meV per atom below the crystal.", "At its size, the gap in r²SCAN is typically 20 to 40% too narrow, by our tests, and can be under half the real one."]}, "run_times": {"this_property": ["r²SCAN+SOC single point with band energies, 4 runs (4 atoms, 192 k-points): from 13 s (bands at 16 k-points) to 19 s (bands at 54 k-points) on 4 vCPUs (Intel Xeon), summing to 64 s.", "r²SCAN+SOC single point with band energies, 2 runs (4 atoms, 192 k-points): 4 s (bands at 115 k-points) and 9 s (bands at 223 k-points) on 16 vCPUs.", "Gaussian-process model of a hybrid's correction to the bands, 3 runs: 2 s each on 4 vCPUs (AMD EPYC), summing to 6 s.", "HSE06+SOC single point with band energies, 2 runs (4 atoms, 72 k-points, light settings): 15 s (bands at 28 k-points) and 61 s (bands at 20 k-points) on 16 vCPUs.", "BoltzTraP2, band interpolation and Boltzmann transport (4 atoms, 12 bands, 416 irreducible k-points): 19 s on 4 vCPUs (AMD EPYC).", "BoltzTraP2, band interpolation and search for valleys (4 atoms, 12 bands, 416 irreducible k-points): 20 s on 4 vCPUs (AMD EPYC).", "Together these used 31 vCPU-minutes."]}}